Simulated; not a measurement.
{"formula": "C16H12Ag2N8", "space_group": "P-1", "property": "electric field gradients and quadrupole couplings", "method": {"name": "r²SCAN+rVV10", "program": "dft", "known_error": "In our tests on 74 crystals, 83 quadrupole couplings of various elements lay typically 10% from the measured ones, and within 25% four times in five, though small ones can be far off."}, "notes": ["The gradients are for atoms at rest. Vzz is the tensor's principal value of largest size. A coupling is the size of eQVzz/h, for the isotope's tabulated quadrupole moment Q (Stone, IAEA, INDC(NDS)-0833, 2021). A site's number counts its element's sites in the structure's order.", "Our tests had no ²H, and no ¹⁴N in a molecule. Where water or a CH₃, NH₃ or NH₄ group turns, a measured coupling is an average, and can be far smaller.", "The remaining notes are on the crystal's structure and ground state.", "The gap in r²SCAN+rVV10 is typically 20 to 30% too narrow, by our tests."], "caution": "Some of these results are doubtful; see the notes after them.", "structure": {"cell": {"a": 7.077, "b": 8.074, "c": 8.192, "alpha": 88.59, "beta": 71.57, "gamma": 72.58}, "sites": [["Ag", "2i", 0.0347, 0.3822, 0.2099], ["C", "2i", 0.1969, 0.8168, 0.4811], ["C", "2i", 0.2298, 0.9724, 0.0146], ["C", "2i", 0.2762, 0.6655, 0.0066], ["C", "2i", 0.3437, 0.805, 0.9361], ["C", "2i", 0.3556, 0.6498, 0.4893], ["C", "2i", 0.3613, 0.2597, 0.7294], ["C", "2i", 0.434, 0.3876, 0.6122], ["C", "2i", 0.4814, 0.2183, 0.2117], ["N", "2i", 0.1338, 0.1115, 0.0794], ["N", "2i", 0.2147, 0.5534, 0.0705], ["N", "2i", 0.2934, 0.5376, 0.6007], ["N", "2i", 0.335, 0.2348, 0.3336], ["H", "2i", 0.0402, 0.803, 0.5249], ["H", "2i", 0.1986, 0.92, 0.5646], ["H", "2i", 0.1909, 0.2992, 0.7783], ["H", "2i", 0.2287, 0.8607, 0.351], ["H", "2i", 0.4183, 0.2487, 0.8399], ["H", "2i", 0.4193, 0.1307, 0.661]], "relaxed_in": "r²SCAN+rVV10", "starting_structure": "a measured one from the Crystallography Open Database"}, "values": {"sites": {"Ag": {"Vzz_1e21_V_per_m2": 13.1, "asymmetry": 0.4}, "C1": {"Vzz_1e21_V_per_m2": 0.86, "asymmetry": 0.77}, "C2": {"Vzz_1e21_V_per_m2": -3.28, "asymmetry": 0.04}, "C3": {"Vzz_1e21_V_per_m2": -3.36, "asymmetry": 0.02}, "C4": {"Vzz_1e21_V_per_m2": -4.51, "asymmetry": 0.03}, "C5": {"Vzz_1e21_V_per_m2": 2.49, "asymmetry": 0.77}, "C6": {"Vzz_1e21_V_per_m2": 0.91, "asymmetry": 0.5}, "C7": {"Vzz_1e21_V_per_m2": 2.59, "asymmetry": 0.78}, "C8": {"Vzz_1e21_V_per_m2": -3.29, "asymmetry": 0.1}, "N1": {"Vzz_1e21_V_per_m2": 5.57, "asymmetry": 0.87, "Vzz_axis": "at 90° to its shortest bond (to C)", "isotope": "14N", "quadrupole_coupling_size_MHz": 2.75, "highest_NQR_line_MHz": 2.66}, "N2": {"Vzz_1e21_V_per_m2": 5.36, "asymmetry": 0.8, "Vzz_axis": "at 88° to its shortest bond (to C)", "isotope": "14N", "quadrupole_coupling_size_MHz": 2.65, "highest_NQR_line_MHz": 2.52}, "N3": {"Vzz_1e21_V_per_m2": -6.97, "asymmetry": 0.31, "Vzz_axis": "at 59° to its shortest bond (to C)", "isotope": "14N", "quadrupole_coupling_size_MHz": 3.44, "highest_NQR_line_MHz": 2.85}, "N4": {"Vzz_1e21_V_per_m2": -6.83, "asymmetry": 0.79, "Vzz_axis": "towards a neighbouring C", "isotope": "14N", "quadrupole_coupling_size_MHz": 3.38, "highest_NQR_line_MHz": 3.2}, "H1": {"Vzz_1e21_V_per_m2": 2.71, "asymmetry": 0.05, "isotope": "2H", "quadrupole_coupling_size_MHz": 0.187, "highest_NQR_line_MHz": 0.143}, "H2": {"Vzz_1e21_V_per_m2": 2.75, "asymmetry": 0.04, "isotope": "2H", "quadrupole_coupling_size_MHz": 0.19, "highest_NQR_line_MHz": 0.144}, "H3": {"Vzz_1e21_V_per_m2": 2.78, "asymmetry": 0.05, "isotope": "2H", "quadrupole_coupling_size_MHz": 0.192, "highest_NQR_line_MHz": 0.146}, "H4": {"Vzz_1e21_V_per_m2": 2.81, "asymmetry": 0.04, "isotope": "2H", "quadrupole_coupling_size_MHz": 0.194, "highest_NQR_line_MHz": 0.148}, "H5": {"Vzz_1e21_V_per_m2": 2.76, "asymmetry": 0.03, "isotope": "2H", "quadrupole_coupling_size_MHz": 0.191, "highest_NQR_line_MHz": 0.145}, "H6": {"Vzz_1e21_V_per_m2": 2.77, "asymmetry": 0.05, "isotope": "2H", "quadrupole_coupling_size_MHz": 0.191, "highest_NQR_line_MHz": 0.146}}}, "ground_state": {"method": "r²SCAN+rVV10", "program": "dft", "energy_above_hull_meV_per_atom": 315, "magnetic_order": "none"}, "notes_on_the_results": {"notes": ["By Löwdin's projections, N1's p orbital along the axis of Vzz holds 1.10 electrons, and the two across it 1.37 each on average; N3's p orbital along the axis of Vzz holds 1.57 electrons, and the two across it 1.18 each on average; N4's p orbital along the axis of Vzz holds 1.48 electrons, and the two across it 1.15 each on average. These counts move charge from anions to cations, so they compare only between sites with like neighbours, and to about 0.03 electron. In our tests such counts followed large changes of a gradient, but not always those of about 10%.", "Where the asymmetry is near 1, Vzz's sign and axis say little.", "The remaining notes are on the crystal's structure and ground state.", "Its volume ends 8% smaller and its cell's c ends 6% shorter than in the measured structure from which it began. The calculation leaves out thermal and zero-point expansion."]}, "run_times": {"this_property": ["r²SCAN+rVV10 single point with electric field gradients (38 atoms, 96 k-points): 19 s on 16 vCPUs (AMD EPYC).", "r²SCAN+rVV10 single point (38 atoms, 96 k-points): 27 s on 16 vCPUs (AMD EPYC).", "Together these used 12 vCPU-minutes."]}}